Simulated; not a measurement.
{"formula": "RbBaScSi3O9", "space_group": "P2_1/c", "property": "point defect", "of": {"defect": "Mg on Sc's site"}, "method": {"name": "r²SCAN supercell at one k-point, searched from several starting structures in PBEsol, relaxed in VASP, given its energies by single points in our DFT code, corrected for its size, and set against HSE06's band edges", "program": "VASP 6.6.1 for the supercells' structures, with our DFT code for their energies, our DFT code for the band edges and the permittivity, and pydefect 0.10.1 for the correction", "known_error": "Twenty-four acceptors' levels were 0.26 eV from measured ones on average, and mostly too deep, and localised holes were up to 0.8 eV too deep; formation energies were 0.5 eV off for Schottky and Frenkel pairs, nearly all in halides, and a like calculation of neutral oxygen vacancies was 0.8 eV off. All those tests but the oxygen vacancies' had VASP's energies for the supercells, and not our DFT code's. The cells weren't relaxed again in our DFT code, which would usually change the energies only slightly. A capture's relaxation and emission peak are more sensitive to that."}, "notes": ["Charges from +3 to −1 were calculated, in a supercell of 120 atoms whose images lie 12.4 Å apart. There, at one mean-value k-point, away from Γ, VASP relaxed 19 defect structures with PBEsol, and then, with r²SCAN, the best at each charge that the defect held. A relaxation stops, often at its first step in the second functional, once it is predicted to gain under 4 meV more in the first or 8 meV in the second, and that gain is counted. One that runs out of steps may have up to 50 meV left. The size correction (after Kumagai and Oba) uses a static permittivity of 8.5 to 10.1 by axis.", "The remaining notes are on the crystal's structure and ground state.", "The gap in r²SCAN is typically 20 to 30% too narrow, by our tests."], "caution": "Some of these results are doubtful; see the notes after them.", "values": {"host_band_gap_eV": 6.5, "stable_charges": [0, -1], "further_charges_may_be_stable": true, "transition_levels": [{"charges": "0/-1", "above_valence_band_eV": 1.96, "below_conduction_band_eV": 4.54, "kind": "hole localised at the defect"}], "formation_energy_with_fermi_level_at_valence_band_top_eV": {"+1": null, "0": 1.57, "-1": 3.53}, "formation_energy_with_fermi_level_in_mid_gap_eV": 0.28, "growth_for_these_energies": {"favours_the_defect": "most", "chemical_potentials_from_elements_at_0_K_eV": {"Mg": -5.03, "Sc": -8.32}, "in_equilibrium_with": ["O₂ gas at 1000 K and 1 bar", "solid RbBaScSi₂O₇ from our own calculations", "solid Ba₂MgSi₂O₇ from the Materials Project", "solid Rb₂MgSi₅O₁₂ from the Materials Project"]}, "unpaired_electrons": {"0": 1, "-1": 0}, "capture_of_a_carrier": {"charge_before": 0, "captures": "electron", "zero_phonon_line_eV": 4.54, "relaxation_energy_eV": 1.36, "mean_phonon_energy_meV": 83, "huang_rhys_factor": 16.4, "classical_barrier_to_nonradiative_capture_eV": 1.86, "emission_peak_if_radiative_eV": 3.18, "emission_width_at_300_K_eV": 0.82}}, "structure": {"cell": {"a": 6.97, "b": 10.226, "c": 13.758, "beta": 120.36}, "sites": [["Rb", "4e", 0.1648, 0.0537, 0.4207], ["Ba", "4e", 0.1711, 0.0588, 0.9122], ["Sc", "4e", 0.4777, 0.5039, 0.7343], ["Si", "4e", 0.1155, 0.2482, 0.6229], ["Si", "4e", 0.2503, 0.7465, 0.816], ["Si", "4e", 0.3698, 0.7357, 0.058], ["O", "4e", 0.0092, 0.2478, 0.2067], ["O", "4e", 0.0998, 0.7149, 0.0048], ["O", "4e", 0.1939, 0.1072, 0.1107], ["O", "4e", 0.2408, 0.6297, 0.7364], ["O", "4e", 0.2793, 0.1275, 0.6536], ["O", "4e", 0.3014, 0.6069, 0.295], ["O", "4e", 0.4097, 0.706, 0.9498], ["O", "4e", 0.44, 0.6132, 0.5899], ["O", "4e", 0.4945, 0.1252, 0.352]], "relaxed_in": "r²SCAN", "starting_structure": "a measured one from the Crystallography Open Database"}, "ground_state": {"method": "r²SCAN", "program": "our DFT code", "energy_above_hull_meV_per_atom": 0, "magnetic_order": "none"}, "notes_on_the_results": {"notes": ["Aligned by the mean electrostatic potential, HSE06's valence-band top lies 0.80 eV below r²SCAN's, and its conduction-band bottom 0.24 eV above r²SCAN's, whose gap is 5.46 eV with the supercell's settings. Unless it is said below, a deep level stays put while those edges move, so its depth changes by that edge's shift.", "The formation energies and levels are from single points in our DFT code with r²SCAN, at the same k-point, on the structures that VASP relaxed: the perfect cell's and the defect's at charges of +3, +1, 0 and −1, and also as the trapped hole distorts it. The elements' energies are our DFT code's too, as the chemical potentials are. The structures, the spins, the orbitals that decide which states count and the relaxation that follows a capture are VASP's. So are r²SCAN's own gap and band edges above, and the energy by which the perfect crystal traps a carrier, which therefore compares only roughly with the energies here.", "At the level (0/−1) the hole is localised on a single O (one with 1 Mg, 2 Rb and 1 Si neighbours). Its energy is taken from the orbital that it empties, in the distorted cell with that orbital filled, since r²SCAN would spread it out, and moves with the valence-band top from r²SCAN to HSE06. It isn't known whether the defect can turn positive, since no starting structure put a second hole into the first one's distortion.", "At a charge of −1, it has 6 O at 2.05 to 2.19 Å, where Sc had 6 O at 2.05 to 2.18 Å. At a charge of 0 the defect has the localised hole. 78% of its orbital is on one O, with 10% on another O nearby. The first O's bond to Si, of 1.57 Å, lengthens by 0.09 Å, its bond to Mg, of 2.05 Å, lengthens by 0.14 Å, and its 2 bonds to Rb, of 2.92 to 3.20 Å, lengthen by between 0.18 and 0.24 Å. Farther out, one O at 2.89 Å moves most, by 0.23 Å inwards.", "At a charge of +1 it or the atoms near it can rearrange, but the best such structure that was found didn't come out stable: it has 6 O at 1.96 to 2.37 Å, where Sc had 6 O at 2.05 to 2.18 Å, and lies 0.4 Å off the site, and one O atom has moved 1.1 Å off its site, and two O have formed a bond of 1.51 Å.", "At a charge of 0 the defect can capture an electron from the conduction-band bottom, which frees 4.54 eV. The atoms then move, by 3.8 amu^½ Å in mass-weighted distance, and give 1.36 eV to phonons, so the emission peaks at 3.18 eV. Of that relaxation, 0.37 eV is the correction for the cell's size, mostly for the ions' polarisation beyond it. The motion and its forces are only those within the cell. By the forces that set off that motion, the phonons' mean energy is 83 meV, and so the Huang–Rhys factor is 16. That makes the band 0.79 eV wide at half its height in the cold, and 0.82 eV at 300 K. The two states' parabolas cross 1.9 eV up, which is the classical barrier to capture without light. Any error in HSE06's gap passes into these energies. Stiff modes rule the phonons' mean energy, so the Huang–Rhys factor is a lower bound. The electron is taken from its band's edge, though by this method it first traps itself in this crystal, by 0.37 eV, which would lower the zero-phonon line by as much. In our tests in GaN, this method's emission peaks were 0.15 to 0.9 eV too low.", "By this method a hole also traps itself in the perfect crystal, by 1.05 eV, so no more than the rest of its depth binds it to the defect.", "O₂ is taken as no richer than at 1000 K and 1 bar, and all else is at 0 K. With the Fermi level less than 2.97 eV below the conduction-band bottom its energy is below zero, so it would form until it had pushed the Fermi level back.", "Only the nearest neighbours are listed, so longer bonds may be left out. HSE06 often makes so wide a gap too narrow, by a few tenths of an eV or, in the widest, by over 2 eV, so levels may lie further from one edge or both than is given, and one just inside the true gap may be missed. The edges' error also passes into the formation energies of charged states, and of those with a shallow or localised carrier.", "With two or more holes, this defect may have a lower structure than the search found, since two O atoms can then bond, and not every pair was tried. So the values that this is likeliest to change aren't given, and the others are for the structures that were found."]}, "run_times": {"this_property": ["Our DFT code, r²SCAN single point (60 atoms, 12 k-points): 15 s on 16 vCPUs (Intel Xeon).", "Our DFT code, HSE06 single point with band energies (60 atoms, 8 k-points, bands at 1 k-point): 5.2 min on 32 vCPUs (Intel Xeon).", "Our DFT code, r²SCAN single point with band energies (60 atoms, 36 k-points, bands at 4 k-points): 16 s on 16 vCPUs (AMD EPYC).", "Our DFT code, r²SCAN DFPT Γ-point phonons, permittivity and Born charges with their ground state (60 atoms, 12 k-points, further k-points of its own for the field's response): 4.9 min on 16 vCPUs (Intel Xeon).", "pydefect, finite-size charge corrections, 29 runs: 2 to 4 s each on 4 vCPUs, summing to 62 s.", "Our DFT code, r²SCAN single point, 6 runs (120 atoms, 1 k-point): from 56 s (charged cell) to 3.9 min (spin-polarised) on 4 vCPUs (Intel Xeon), summing to 11 min.", "Our DFT code, r²SCAN single point with band energies (60 atoms, 36 k-points, bands at 12 k-points): 2.9 min on 4 vCPUs (Intel Xeon).", "Its runs, timed or not, include those on the perfect crystal, and any on an element, but not those behind its hull of competing phases."]}}